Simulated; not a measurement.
{"formula": "ZnVSi2O6", "space_group": "C2/c", "property": "electric field gradients and quadrupole couplings", "method": {"name": "r²SCAN+U (U = 1 eV on V)", "program": "dft", "known_error": "In our tests on 74 crystals, none a known magnet or with a U, 83 quadrupole couplings lay typically 10% from the measured ones, but small ones can be far off, and in four salts with nearly degenerate d orbitals Fe's Mössbauer splittings were mostly 1.6 to 3 times too large."}, "notes": ["The gradients are for atoms at rest. Vzz is the tensor's principal value of largest size. A coupling is the size of eQVzz/h, for the isotope's tabulated quadrupole moment Q (Stone, IAEA, INDC(NDS)-0833, 2021). A site's number counts its element's sites in the structure's order.", "The gradients are those of the magnetic state, whose order, uneven filling of the orbitals or slight distortion can give a site a gradient or an asymmetry that the structure's symmetry forbids. Where it makes a site's atoms differ, the largest is given. An NQR line leaves out the hyperfine field of that order, which would split it.", "The remaining notes are on the crystal's structure and ground state.", "In our tests on oxides, the gap in r²SCAN with a U missed measured ones by 0.5 eV on average, and was about as often too wide as too narrow.", "r²SCAN+U can choose the wrong magnetic order, or give one to a crystal that really has none."], "values": {"sites": {"Zn": {"Vzz_1e21_V_per_m2": -9.76, "asymmetry": 0.27, "isotope": "67Zn", "quadrupole_coupling_size_MHz": 28.8, "highest_NQR_line_MHz": 8.52}, "V": {"Vzz_1e21_V_per_m2": -2.01, "asymmetry": 0.53, "Vzz_axis": "towards a neighbouring O", "isotope": "51V", "quadrupole_coupling_size_MHz": 2.52, "highest_NQR_line_MHz": 0.524}, "Si": {"Vzz_1e21_V_per_m2": -2.49, "asymmetry": 0.31}, "O1": {"Vzz_1e21_V_per_m2": -6.48, "asymmetry": 0.76, "isotope": "17O", "quadrupole_coupling_size_MHz": 4.01, "highest_NQR_line_MHz": 1.1}, "O2": {"Vzz_1e21_V_per_m2": 4.87, "asymmetry": 0.36, "isotope": "17O", "quadrupole_coupling_size_MHz": 3.02, "highest_NQR_line_MHz": 0.884}, "O3": {"Vzz_1e21_V_per_m2": 8.77, "asymmetry": 0.23, "isotope": "17O", "quadrupole_coupling_size_MHz": 5.43, "highest_NQR_line_MHz": 1.61}}}, "structure": {"cell": {"a": 9.743, "b": 9.196, "c": 5.314, "beta": 109.99}, "sites": [["Zn", "4e", 0, 0.241, 0.25], ["V", "4e", 0, 0.9059, 0.25], ["Si", "8f", 0.1948, 0.415, 0.7238], ["O", "8f", 0.1175, 0.2606, 0.6221], ["O", "8f", 0.1271, 0.0864, 0.163], ["O", "8f", 0.1426, 0.4748, 0.9662]], "relaxed_in": "r²SCAN+U (U = 1 eV on V)", "starting_structure": "a calculated one from the Alexandria database"}, "ground_state": {"method": "r²SCAN+U", "program": "dft", "energy_above_hull_meV_per_atom": 39, "magnetic_order": "antiferromagnetic"}, "notes_on_the_results": {"notes": ["By Löwdin's projections, V's d orbitals hold 3.56 electrons, and dxy + dx²−y² − (dxz + dyz)/2 − dz² is −0.02, with z along the axis of Vzz. These counts move charge from anions to cations, so they compare only between sites with like neighbours, and to about 0.03 electron. A positive imbalance makes Vzz more positive, but uneven p orbitals, which aren't counted, often outweigh it."]}, "run_times": {"this_property": ["r²SCAN+U single point with electric field gradients (20 atoms, 168 k-points, spin-polarised): 32 s on 16 vCPUs (AMD EPYC).", "r²SCAN+U single point (20 atoms, 168 k-points, spin-polarised): 53 s on 16 vCPUs (AMD EPYC).", "Together these used 23 vCPU-minutes."]}}